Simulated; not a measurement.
{"formula": "Cs4Y3NpSe8", "space_group": "R-3m", "property": "electric field gradients and quadrupole couplings", "method": {"name": "r²SCAN+rVV10", "program": "dft", "known_error": "In our tests on 74 crystals, none a known magnet or with a U, 83 quadrupole couplings lay typically 10% from the measured ones, but small ones can be far off, and in four salts with nearly degenerate d orbitals Fe's Mössbauer splittings were mostly 1.6 to 3 times too large."}, "notes": ["The gradients are for atoms at rest. Vzz is the tensor's principal value of largest size. A coupling is the size of eQVzz/h, for the isotope's tabulated quadrupole moment Q (Stone, IAEA, INDC(NDS)-0833, 2021). A site's number counts its element's sites in the structure's order.", "Spin–orbit coupling is left out, which can move the gradients at and beside Np. In our tests it moved some heavy elements' by next to nothing, and Bi's in Bi₂Se₃ by over half.", "The remaining notes are on the crystal's structure and ground state.", "A partly filled 5f shell has several states in r²SCAN, and a calculation can end in one that is up to 0.1 eV per atom above the lowest, with another gap and another ranking of the magnetic orders.", "The ground state's moments on neptunium are the spins alone, without the orbital moments that spin–orbit coupling brings. The real moments on neptunium, and their order, may be quite different, or they may vanish.", "r²SCAN puts the filled 5f levels of neptunium too high and the empty ones too low, so the real gap may be much wider than r²SCAN's.", "With spin–orbit coupling a gap in r²SCAN+rVV10 is usually too narrow, so it needn't be nearer the real one than the gap without.", "r²SCAN+rVV10 can choose the wrong magnetic order, or give one to a crystal that really has none."], "caution": "The crystal's structure or ground state is in some doubt; see the notes after the results.", "structure": {"cell": {"a": 8.494, "c": 24.954}, "sites": [["Cs", "3a", 0, 0, 0], ["Cs", "9e", 0.5, 0, 0], ["Y", "9d", 0.5, 0, 0.5], ["Np", "3b", 0, 0, 0.5], ["Se", "6c", 0, 0, 0.2288], ["Se", "18h", 0.1637, 0.8363, 0.1039]], "relaxed_in": "r²SCAN+rVV10", "starting_structure": "a calculated one from the Alexandria database"}, "values": {"sites": {"Cs1": {"Vzz_1e21_V_per_m2": -15.5, "asymmetry": 0.02, "Vzz_axis": "along c", "isotope": "133Cs", "quadrupole_coupling_size_MHz": 1.28, "highest_NQR_line_MHz": 0.275}, "Cs2": {"Vzz_1e21_V_per_m2": -14.3, "asymmetry": 0.04, "Vzz_axis": "along c", "isotope": "133Cs", "quadrupole_coupling_size_MHz": 1.18, "highest_NQR_line_MHz": 0.254}, "Y": {"Vzz_1e21_V_per_m2": 1.59, "asymmetry": 0.17}, "Np": {"Vzz_1e21_V_per_m2": null}, "Se1": {"Vzz_1e21_V_per_m2": -1.08, "asymmetry": 0.0}, "Se2": {"Vzz_1e21_V_per_m2": -2.54, "asymmetry": 0.51}}}, "ground_state": {"method": "r²SCAN+rVV10", "program": "dft", "energy_above_hull_meV_per_atom": 3, "magnetic_order": "ferromagnetic", "kind_of_order_is_decided_in_this_method": false}, "notes_on_the_results": {"notes": ["In 10²¹ V/m², Vzz comes out as +11.4 (asymmetry 0.30) at Np. That isn't given as a value, since the f shell may be partly filled, and this calculation can't be relied on for which of its orbitals are filled.", "The gradients are those of the magnetic state, whose order, uneven filling of the orbitals or slight distortion can give a site a gradient or an asymmetry that the structure's symmetry forbids. Where it makes a site's atoms differ, the largest is given. Vzz runs from −2.54 to −1.95 at Se2. An NQR line leaves out the hyperfine field of that order, which would split it.", "The remaining notes are on the crystal's structure and ground state.", "The magnetic order is undecided, since the lowest states are too close to rank with confidence.", "The gap depends on the order: in r²SCAN+rVV10 and on the same k-points, another state, with opposed spins and no net moment, has a gap that is 0.09 eV wider."]}, "run_times": {"this_property": ["r²SCAN+rVV10 single point with electric field gradients (16 atoms, 84 k-points, spin-polarised): 1.7 min on 16 vCPUs (Intel Xeon)."]}}